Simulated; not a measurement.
{"formula": "Na2PaNpN4", "space_group": "P2/m", "property": "band gap", "method": {"name": "HSE06, without phonons or spin–orbit coupling", "program": "dft", "known_error": "We have no test on such magnets, and in our tests on four magnetic dioxides of actinides HSE06 missed the measured gap by 0.3 eV on average."}, "notes": ["Whether the gap is direct is judged in the zone of the magnetic cell, which is twice as large as the crystal's primitive cell and folds its bands.", "The remaining notes are on the crystal's structure and ground state.", "Few compounds of Pa have been made, so a missing competing phase is likelier than usual.", "A partly filled 5f shell has several states in r²SCAN, and a calculation can end in one that is up to 0.1 eV per atom above the lowest, with another gap and another ranking of the magnetic orders.", "The ground state's moments on neptunium are the spins alone, without the orbital moments that spin–orbit coupling brings. The real moments on neptunium, and their order, may be quite different, or they may vanish.", "r²SCAN puts the filled 5f levels of neptunium too high and the empty ones too low, so the real gap may be much wider than r²SCAN's.", "r²SCAN can choose the wrong magnetic order, or give one to a crystal that really has none."], "values": {"band_gap_eV": 2.29, "gap_type": "indirect", "least_direct_gap_eV": 2.52, "band_gap_with_spin_orbit_eV": null}, "structure": {"cell": {"a": 5.895, "b": 3.594, "c": 6.044, "beta": 107.63}, "sites": [["Na", "1a", 0, 0, 0], ["Na", "1f", 0, 0.5, 0.5], ["Pa", "1e", 0.5, 0.5, 0], ["Np", "1g", 0.5, 0, 0.5], ["N", "2m", 0.3176, 0, 0.7565], ["N", "2n", 0.3131, 0.5, 0.2618]], "relaxed_in": "r²SCAN", "starting_structure": "a calculated one from the Alexandria database"}, "ground_state": {"method": "r²SCAN", "program": "dft", "energy_above_hull_meV_per_atom": null, "band_gap_eV": 1.02, "band_gap_with_spin_orbit_eV": 0.77, "magnetic_order": "antiferromagnetic"}, "notes_on_the_results": {"notes": ["Spin–orbit coupling, which is left out, splits the 5f bands of protactinium and neptunium, and may change this gap markedly.", "HSE06 with spin–orbit coupling isn't set up here for magnets. The change that the coupling makes in r²SCAN would leave a gap of 2.04 eV, but what it does to this partly filled shell there needn't hold in HSE06.", "The remaining notes are on the crystal's structure and ground state.", "A run with spin–orbit coupling can settle in several states, so it was started both afresh and from the saved density of a run without the coupling. The start from the density gives the values with the coupling, since it ended 83 meV per Np atom below the fresh start, which had a gap of 0.34 eV. These starts can't rule out a still lower state. Each run that read the density was on the DFT code, and its time includes a repeat of the run that saved it."]}, "run_times": {"this_property": ["HSE06 single point with band energies, 2 runs (16 atoms, 32 k-points, bands at 9 k-points, spin-polarised): 6.5 to 6.7 min each on 16 vCPUs (Intel Xeon).", "PBEsol+U single point, 3 runs (16 atoms, 12 k-points, spin-polarised): 29 s to 1.9 min each on 4 vCPUs (Intel Xeon), summing to 3.1 min.", "PBEsol+U search for the lowest filling of the orbitals (16 atoms, 12 k-points, spin-polarised, light settings): 76 s on 4 vCPUs (Intel Xeon).", "Together these used 3.8 vCPU-hours."]}}